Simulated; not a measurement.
{"property": "capture of carriers at a defect's level", "host": "β-Ga₂O₃", "formula": "Ga2O3", "space_group": "C2/m", "defect": "Zn on a site of Ga next to a vacancy of Ga", "symbol": "Zn_Ga–v_Ga", "level": "(0/-1)", "lies_on": "site 1 of Ga's 2 kinds (4 O at a mean 1.84 Å in the crystal) and site 1 of Ga's 2 kinds (4 O at a mean 1.84 Å in the crystal)", "method": "Every value is calculated by DFT, and not measured, in our plane-wave PAW DFT code. Each is under its method's name: the screened hybrid HSE06; DD-r²SCAN, which is r²SCAN with a share of 1/ε∞ = 0.265 of unscreened exact exchange; the middle-range hybrid HISS; or plain r²SCAN, whose gap is too narrow. The cell has 170 sites, on r²SCAN's lattice, with one mean-value k-point and smooth cutoffs centred on 510 eV (HSE06 and HISS) and 540 eV (DD-r²SCAN and r²SCAN). Each charge's start came from a search of many sites, shapes and spins in r²SCAN and HSE06, on an earlier build, or from further HSE06 relaxations that bettered it. HSE06 relaxed those starts. To find two states that a downhill path joins, one charge's structure is then given the other charge and relaxed. Each method relaxed both states at those spins, and followed each along the line through the minima, with closed shells kept unpolarised. Lower electronic states were searched for at both minima's structures, and not at the other points. The points take a looser SCF tolerance than the default, which moved a test's energy by under 0.2 meV. Where the carrier leaves its orbital on the defect, the difference of the two curves is extended as a straight line. Levels have Kumagai and Oba's correction (Phys. Rev. B 89, 195205), and count from that method's own band edges. The ions beyond the cell are added, as a second vibration that a point charge displaces, to the relaxation energies, Huang–Rhys factors, light, barriers and cross-sections. Cross-sections follow Alkauskas, Yan and Van de Walle (Phys. Rev. B 90, 075202), on each method's anharmonic curves. All take HSE06's electron–phonon coupling with the bands within 26 meV of the edge, uncorrected for the cell's charge, and a point charge's Sommerfeld factor at HSE06's harmonic mean mass. That analysis is by our own code. There is no spin–orbit coupling, dispersion term, vibrational entropy or narrowing of the gap by vibrations.", "lab_check": {"result": "This kind missed most of the marks that were set before it was compared with measurements. Only its levels passed. The figures are HSE06's, mostly for Si, Ge and GaN, and no gate oxide or silicon nitride was checked.", "levels": "Passed in HSE06 and DD-r²SCAN, and missed in the other two. 55 of 57 were found, and missed by 0.13 eV on average (10% of the gap), and by up to 0.67. DD-r²SCAN's missed by 0.13, HISS's by 0.18 and r²SCAN's by 0.28. Differences within a host missed by 0.14 eV, which is 90% of their mean size, though those over 0.2 eV had the right sign in 93% of pairs. The only three in oxides (Ga₂O₃ and ZnO) were all about 0.4 eV too shallow (34 to 71% of their depth). HSE06's gaps of GaN and AlN are 8% too narrow, and the other hybrids' 5 to 16% too wide. Oxides' gaps may be further off.", "relaxation_energies": "Missed. 20 were too large by 0.17 eV on average (53% of the measured mean), as an offset and not a factor, and the other hybrids' were larger still. In GaN about 0.07 eV of that comes from how the measured ones are defined. Changes within a host were good to 28%, and those over 0.1 eV had the right sign in 96% of pairs. Ten phonon energies were 37% too low, largely as they leave out the ions beyond the cell.", "light": "Missed. All 16 energies were too low, by 0.45 eV on average (17%; DD-r²SCAN's missed by 12% and HISS's by 11%) and by up to 1.3 in ZnO, though changes over 0.2 eV within a host all had the right sign. Ten widths in GaN were within 11% on average, but their order was unreliable.", "cross_sections": "Missed badly. 30 of 44 got a value. The 16 that release under three times their relaxation energy were off by a median factor of 10, and by up to 10⁵. The other 14 were off by a median factor of about 6,000, and by up to 10¹⁰ or more, nearly all too low, as were all 7 at attractive centres.", "barriers": "Missed. The cross-sections' own had a value for only 11, which missed by 0.02 eV on average, or as much as their size. Of the 16 classical barriers on the curves, 8 were under 0.1 eV, and the rest were 0.12 to 2.3 eV. So a high barrier or a small cross-section here doesn't show that the real capture is slow."}, "known_error": "A random sample, of 69 levels of 25 defects, was repeated in HSE06 in a cell about twice as large, at one k-point. In gaps over 2 eV the levels moved by 0.3% of the gap on average, the relaxation energies by 1.5% of their mean and the barriers by 5% of theirs. In narrower gaps those were 1.3%, 7% and 27%, the last mostly in a few cases. Cross-sections typically moved under twofold, but at worst by over 10⁵ (in Ge). By the later, fuller set of those repeats, about one in nine distances between the minima, and one in seven Huang–Rhys factors, moved by 10% or more. Searching 26 crossings in all coordinates changed their barriers by about 20% of their mean, and lowered 5 by over 0.1 eV. In a small cell, VASP's HSE06 repeated 172 sums of the two relaxation energies to 0.3% of their mean in the wider gaps, and to 0.5% in the narrower. In one more it ended in another electronic state, and was 55% higher. A barrier that rests on an extended curve is rough. Searching 61 defects again, with three times the random moves, found a lower state at 7 of their 183 stable charges (4%).", "definitions": "Q is the mass-weighted distance along the straight line from the higher charge's minimum (x = 0) to the lower's (x = 1). A charge's relaxation energy is its energy at the other's structure above its own minimum. Its phonon energy is from the cell's curvature along Q about that minimum, and its Huang–Rhys factor counts the phonons in its relaxation. A barrier on the curves is the least classical energy at which the two states meet, with the carrier at its band's edge. Tunnelling or a crossing off the line can make a real activation energy far lower, and a repulsive centre's field adds to it. Marcus's is (released − λ)²/4λ, for the mean relaxation energy λ, where the two are within twofold. A capture is inverted if it releases more than the final charge's relaxation energy. Light's energies are vertical ones, between the level and that band's edge. They're given where they lie in the gap and both charges keep the carrier on the defect, and don't show that it glows. A width is at half height, for a Gaussian. It takes one vibration along the line for all those in the cell, and so is narrower than they would give wherever soft and stiff ones both take part. A cross-section is for direct capture by many phonons alone, into one final structure, and is the coefficient over √(3kT/m), with the density-of-states mass. It leaves out capture through excited or hydrogen-like states, other vibrations, Auger capture and light, so a real one can be far larger. The carrier is taken to be in its band, though many oxides trap holes by themselves. A host's atom between the sites, with an empty site beside it, has sometimes just swung aside by about 1 Å, with its bonds whole. A small v is a vacancy.", "notes_with_values_in_HSE06_unless_they_name_another_method": ["In this host HSE06 traps a hole with no defect, about 0.24 eV from its band's edge. So a defect binds one only by as much as its level is deeper than that.", "Some of these results are doubtful; see the notes after them."], "band_gap_eV": {"HSE06": 4.21, "DD-r²SCAN": 5.54, "HISS": 5.39, "r²SCAN": 3.02}, "level_above_valence_band_eV": {"HSE06": 1.97, "DD-r²SCAN": 2.42, "HISS": 2.55, "r²SCAN": 0.83}, "distance_between_the_minima_u½Å": {"HSE06": 3.7, "DD-r²SCAN": 4.01, "HISS": 4.16, "r²SCAN": 3.66}, "longest_move_of_an_atom_Å": {"HSE06": 0.54, "DD-r²SCAN": 0.6, "HISS": 0.61, "r²SCAN": 0.52}, "part_of_each_relaxation_energy_from_ions_beyond_the_cell_eV": 0.3, "states": [{"charge": 0, "net_spin_μB": 0, "structure_in_HSE06": "One Zn lies on a 4-fold site of Ga, with 4 O at 1.85 to 2.08 Å. A 4-fold site of Ga is empty, 3.63 Å from the Zn. Of the host's other atoms, these have drawn together: O–O from 2.81 to 1.45 Å and O–O from 2.81 to 1.45 Å.", "relaxation_energy_eV": {"HSE06": 2.44, "DD-r²SCAN": 2.88, "HISS": 3.41, "r²SCAN": 1.19}, "phonon_energy_meV": {"HSE06": 90, "DD-r²SCAN": 93, "HISS": 99, "r²SCAN": 79}, "Huang_Rhys_factor": {"HSE06": 28.0, "DD-r²SCAN": 32.0, "HISS": 35.0, "r²SCAN": 15.0}}, {"charge": -1, "net_spin_μB": 1, "structure_in_HSE06": "One Zn lies on a 4-fold site of Ga, with 4 O at 1.88 to 2.10 Å. A 4-fold site of Ga is empty, 3.58 Å from the Zn. Of the host's other atoms, these have drawn together: O–O from 2.81 to 1.45 Å.", "relaxation_is_a_rough_one_from_an_extended_curve_in": "HSE06, DD-r²SCAN, HISS and r²SCAN", "relaxation_energy_eV": {"HSE06": 4.02, "DD-r²SCAN": 4.3, "HISS": 4.65, "r²SCAN": 3.54}, "phonon_energy_meV": {"HSE06": 31, "DD-r²SCAN": 31, "HISS": 32, "r²SCAN": 28}, "Huang_Rhys_factor": {"HSE06": 120.0, "DD-r²SCAN": 130.0, "HISS": 140.0, "r²SCAN": 120.0}}], "electron_capture": {"reaction": "Zn_Ga–v_Ga(0) + e⁻ → Zn_Ga–v_Ga(-1)", "centre": "neutral", "energy_released_eV": {"HSE06": 2.24, "DD-r²SCAN": 3.12, "HISS": 2.84, "r²SCAN": 2.19}, "barrier_rests_on_an_extended_curve_in": "HSE06, DD-r²SCAN, HISS and r²SCAN", "barrier_on_the_curves_eV": {"HSE06": "0.1 to 0.3, by where the extension begins", "DD-r²SCAN": "0.0 to 0.1, by where the extension begins", "HISS": "0.1 to 0.2, by where the extension begins", "r²SCAN": "0.0 to 0.2, by where the extension begins"}, "Marcus's_barrier_eV": {"HSE06": 0.08, "DD-r²SCAN": 0.02, "HISS": 0.09}, "no_cross_section": "No usable electron–phonon coupling was obtained."}, "hole_capture": {"reaction": "Zn_Ga–v_Ga(-1) + h⁺ → Zn_Ga–v_Ga(0)", "centre": "attractive", "energy_released_eV": {"HSE06": 1.97, "DD-r²SCAN": 2.42, "HISS": 2.55, "r²SCAN": 0.83}, "barrier_on_the_curves_eV": {"HSE06": 0.09, "DD-r²SCAN": 0.07}, "Marcus's_barrier_eV": {"HSE06": 0.12, "DD-r²SCAN": 0.1, "HISS": 0.14}, "no_cross_section": "No usable electron–phonon coupling was obtained."}, "agreement_between_methods": {"the_level_lies": {"in the gap's lower half": "HSE06, DD-r²SCAN, HISS and r²SCAN"}, "the_electron's_capture_is": {"not inverted": "HSE06, DD-r²SCAN, HISS and r²SCAN"}, "the_hole's_capture_is": {"not inverted": "HSE06, DD-r²SCAN, HISS and r²SCAN"}, "range_of_λ_among_the_hybrids_as_percent_of_its_mean": 22}, "atoms_in_HSE06": {"orbital_that_takes_the_carrier": "By Löwdin's projections at x = 0.4 and one k-point, which can make like atoms differ, it has 48% on O8 (mostly p) and 38% on O6 (mostly p), and 1% on the half of the atoms that is furthest from the defect.", "bonds_and_near_distances_that_change_most_Å_from_0_to_-1": ["O6–O8 1.452 → 2.392", "O2–O8 3.554 → 3.162", "O6–Ga3 2.231 → 1.932", "O6–Zn1 2.080 → 1.919", "Ga1–O6 1.962 → 1.823", "Ga2–O8 2.087 → 1.953", "O4–O8 2.955 → 3.083", "O10–Ga3 1.933 → 2.014", "O8–O7 3.224 → 3.168"], "columns": "atom | place at x = 0, in Å from the defect's middle | move to x = 1, in Å | moments at x = 0 and 1, in μB | Bader charges likewise", "nearest_atoms": ["Zn1 | -0.76 0.00 -1.65 | 0.06 0.07 0.02 | 0.00 0.00 | 1.35 1.35", "O1 | -1.00 0.01 -3.48 | -0.05 -0.01 0.00 | 0.00 0.00 | -1.32 -1.33", "O2 | 1.27 0.00 3.47 | 0.02 0.01 0.02 | 0.00 0.01 | -1.31 -1.31", "O3 | -2.14 0.00 -0.35 | 0.01 -0.01 0.01 | 0.00 0.00 | -1.32 -1.33", "O4 | 2.26 0.00 0.26 | -0.02 -0.03 -0.01 | 0.00 0.00 | -1.29 -1.30", "O5 | 0.18 -1.62 -0.74 | 0.00 -0.01 0.00 | 0.00 0.00 | -0.73 -0.73", "O6 | 0.17 1.63 -0.75 | 0.16 -0.02 -0.38 | 0.00 0.17 | -0.73 -1.23", "O7 | -0.17 -1.61 0.67 | -0.01 -0.02 -0.01 | 0.00 0.00 | -0.66 -0.66", "O8 | -0.18 1.62 0.66 | -0.09 -0.12 0.52 | 0.00 0.75 | -0.66 -0.79", "Ga1 | -0.73 3.13 -1.63 | 0.10 -0.07 -0.02 | 0.00 0.00 | 1.96 1.97", "O9 | 2.39 0.01 -2.23 | 0.13 -0.02 -0.02 | 0.00 0.00 | -1.35 -1.35", "Ga2 | -2.24 1.50 0.95 | 0.03 0.01 0.04 | 0.00 0.01 | 2.04 2.04", "Ga3 | 2.39 1.47 -0.96 | -0.13 0.00 -0.03 | 0.00 0.00 | 2.03 2.04", "O10 | 4.23 1.60 -0.39 | -0.06 -0.01 0.02 | 0.00 0.00 | -1.36 -1.35"]}, "curves_in_HSE06": {"columns": "x | Q in u½Å | the cell's energy in eV above its own minimum, of Zn_Ga–v_Ga(0) | of Zn_Ga–v_Ga(-1). Brackets mark a point that the curve leaves out, as one charge's electrons are changing their state there or before it, and a dash one that wasn't obtained.", "points": ["-0.34 | -1.27 | 2.668 | (5.569)", "-0.27 | -1.01 | 1.451 | (4.353)", "-0.19 | -0.72 | 0.625 | (3.527)", "-0.14 | -0.52 | 0.299 | (3.199)", "0.00 | 0.00 | 0.000 | (2.879)", "0.20 | 0.74 | 0.336 | 2.039", "0.40 | 1.48 | 0.975 | 0.907", "0.60 | 2.22 | 1.535 | 0.325", "0.80 | 2.96 | 1.903 | 0.069", "1.00 | 3.70 | 2.148 | 0.000", "1.28 | 4.72 | 2.423 | 0.106", "1.67 | 6.16 | (2.918) | 0.596", "2.02 | 7.46 | – | 1.411", "2.38 | 8.79 | – | 2.597"]}, "host_crystal": {"primitive_cell_Å": ["0.0000 3.0398 0.0000", "-1.3888 0.0000 5.6410", "6.1283 -1.5199 0.0022"], "supercell_matrix": [[-2, -2, -1], [-4, 1, 0], [1, -1, -2]], "nearest_image_Å": 12.6, "means_over_directions_in_r²SCAN": {"optical_permittivity": 3.78, "static_permittivity": 11.0, "mean_longitudinal_optical_phonon_meV": 80}, "masses_of_one_band_and_valley_in_HSE06": {"electron": {"density_of_states": 0.27, "harmonic_mean": 0.27}, "hole": {"density_of_states": 3.7, "harmonic_mean": 3.6}}}, "notes_on_the_results": {"notes_with_values_in_HSE06_unless_they_name_another_method": ["Zn_Ga–v_Ga(0) is never the lowest charge (a negative U), by at least 0.04 eV: +1 and -2 are equal at 1.64 eV from the valence band's edge, though their lowest states and its own aren't all on one kind of site.", "The search for starts, in HSE06 or r²SCAN, met a state a little under its own lowest Zn_Ga–v_Ga(0), at this charge or another, in which the host had rearranged further or another defect had formed. That state wasn't taken as a start.", "In the search for starts Zn_Ga–v_Ga(0) had another spin within 0.1 eV, so its spin is undecided.", "In r²SCAN the search's lowest Zn_Ga–v_Ga(0) had a net spin of 2 μB, but that method's values here are at HSE06's spin.", "At the other charge's structure Zn_Ga–v_Ga(0) has a lower electronic state than the one whose values are given: by 1.18 eV in HSE06 (net spin 2 μB), 1.91 eV in DD-r²SCAN (net spin 2 μB), 2.10 eV in HISS (net spin 2 μB) and 0.56 eV in r²SCAN (net spin 2 μB).", "This Zn_Ga–v_Ga(-1) lies 0.15 eV above the lowest that was found at that charge, which lies on site 1 of Ga's 2 kinds (4 O at a mean 1.84 Å in the crystal) and site 2 of Ga's 2 kinds (6 O at a mean 2.00 Å in the crystal). The level between the two charges' lowest states, which needs a change of site, is at 1.82 eV from the valence band's edge.", "Zn_Ga–v_Ga(-1) is never the lowest charge (a negative U), by at least 0.22 eV: +1 and -2 are equal at 1.64 eV from the valence band's edge, though their lowest states and its own aren't all on one kind of site.", "In the search for starts this pair at -1 lay above its separated parts at every Fermi level, so there it isn't bound, and would last only while they can't move.", "In HISS an atom moves by over 0.6 Å, so one straight vibration describes the change only roughly."]}, "run_times": ["HSE06 relaxation and search for lower electronic states in our DFT code, 3 runs (169 atoms): 21 to 38 s each on one H100.", "HSE06 in our DFT code: both charges' relaxations, the points of both curves, and the searches for lower electronic states (169 atoms): 243 s on one H100.", "HSE06 relaxation of the perfect supercell, and band edges in the primitive cell, in our DFT code (170 atoms): 19 s on one H200.", "DD-r²SCAN in our DFT code: both charges' relaxations, the points of both curves, and the searches for lower electronic states (169 atoms): 381 s on one H100.", "DD-r²SCAN relaxation of the perfect supercell, and band edges in the primitive cell, in our DFT code (170 atoms): 17 s on one H200.", "HISS in our DFT code: both charges' relaxations, the points of both curves, and the searches for lower electronic states (169 atoms): 342 s on one H100.", "HISS relaxation of the perfect supercell, and band edges in the primitive cell, in our DFT code (170 atoms): 51 s on one H200.", "r²SCAN in our DFT code: both charges' relaxations, the points of both curves, and the searches for lower electronic states (169 atoms): 1,276 s on 32 vCPUs (Intel Xeon 6975P-C).", "r²SCAN relaxation of the perfect supercell, and band edges in the primitive cell, in our DFT code (170 atoms): 20 s on 32 vCPUs (AMD EPYC)."]}